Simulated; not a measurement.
{"formula": "Ag2CoPdF6", "space_group": "P-1", "property": "altermagnetism and spin splitting", "method": {"name": "r²SCAN+U (U = 2.3 eV on Co)", "program": "dft", "known_error": "Its classing of a given order agreed with a second analysis for all 137 antiferromagnets in our tests, so it is as sure as the calculated order and structure."}, "notes": ["These values belong to the calculated collinear order, which may well not be the real one, and another order would have others.", "The remaining notes are on the crystal's structure and ground state.", "In our tests on five chlorides and bromides, the gap in r²SCAN with a U was up to 1.5 eV too narrow. We have tested no fluoride, whose gap may be several eV too narrow.", "r²SCAN+U can choose the wrong magnetic order, or give one to a crystal that really has none."], "caution": "The crystal's structure or ground state is in some doubt; see the notes after the results.", "structure": {"cell": {"a": 4.713, "b": 5.476, "c": 5.884, "alpha": 64.19, "beta": 76.5, "gamma": 88.91}, "sites": [["Ag", "2i", 0.2644, 0.7221, 0.5363], ["Co", "1a", 0, 0, 0], ["Pd", "1e", 0.5, 0.5, 0], ["F", "2i", 0.1347, 0.6079, 0.1623], ["F", "2i", 0.2366, 0.1265, 0.6356], ["F", "2i", 0.3029, 0.1384, 0.1171]], "relaxed_in": "r²SCAN+U (U = 2.3 eV on Co)", "starting_structure": "a calculated one from the Alexandria database"}, "values": {"is_altermagnet": false, "largest_spin_moment_within_a_sphere_μB": 2.61}, "ground_state": {"method": "r²SCAN+U", "program": "dft", "energy_above_hull_meV_per_atom": 21, "magnetic_order": "antiferromagnetic", "kind_of_order_is_decided_in_this_method": false}, "notes_on_the_results": {"notes": ["In the calculated order, spins are parallel out to 5.48 Å, and opposed in all of the Co–Co pairs at 5.88 Å and in all at 6.05 Å. The real crystal's pattern can be another.", "It isn't an altermagnet, since a translation takes one spin's atoms to the other's, which makes the two spins' bands the same at every k-point. None of the orders that were searched is one.", "The remaining notes are on the crystal's structure and ground state.", "The magnetic order is undecided, since the lowest states are too close to rank with confidence."]}}